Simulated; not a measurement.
{"pair": "Ni–Re", "atomic_numbers": [28, 75], "series": ["Short-range repulsion between Ni and another atom", "Short-range repulsion between Re and another atom"], "about": "The energy of two neutral atoms as they're pushed together, over that of the separate atoms in the same method. It sets how an ion scatters and slows in plasma etching, sputtering and implantation. Each value is that of the lowest electronic state found with the nuclei at rest. A real collision can be too fast to stay in that state, and can eject electrons, and in a solid the neighbours change the last few eV.", "method": "All-electron calculations in PySCF, spin-unrestricted, with scalar relativity (spin-free X2C), Gaussian nuclei, density fitting and no spin–orbit coupling. The basis is Dyall's uncontracted all-electron triple-zeta one, to which we added even-tempered diffuse functions, and d and f functions in its gaps. It has no counterpoise correction. Of the functionals, r²SCAN is the main one, and only ωB97M-V has a term for dispersion.", "search": "At each distance r²SCAN searched the spins and the numbers of filled σ, π, δ and φ orbitals, in the like double-zeta basis, with real orbitals and the symmetry C2v. It moved one electron at a time, tried the neighbouring distances' configurations and orbitals, and tried opposite spins on the two atoms. The other methods ranked up to twelve of its configurations within 2 eV of its lowest, in that basis. Its own lowest few and each of theirs were then run in the triple-zeta basis, where each method gives its lowest. They all start from r²SCAN's orbitals, so they can miss a state that it puts higher or lacks, as where Hartree–Fock would part the two spins further, or slide into another of the same symmetry. No solution's stability was tested, so one may be a saddle point, and too high. For each free atom, up to eight within 2 eV were run in every method. A d-block atom was also run from every high-spin filling of its s and d orbitals, and of their hybrids. Under about 100 eV, Hartree–Fock then made a like search of its own for the pair, and gives the lower of its two results. MP2 and CCSD(T) weren't run on that search's states.", "correlated_methods": "CCSD(T) is unrestricted MP2 in the triple-zeta basis, plus the difference between CCSD(T) and MP2 in the double-zeta one, without its highest empty orbitals. For the pair it's the lowest over the configurations that are lowest in r²SCAN, ωB97M-V or MP2. A run with an amplitude over 0.6 has broken down, and isn't counted, for the pair or for an atom. CCSD(T) also needs the same Hartree–Fock determinant in both bases. So under 100 eV it isn't given where a jump in the difference between their MP2 correlation energies suggests otherwise, as at about 0.2% of points. MP2 and CCSD(T) correlate the outer 17 of the 103 electrons, and are given only at distances where a gap still lies between those and the rest. In MP2 tests of four heavy pairs that freeze shallow shells, that raised the repulsion by up to 4% at 20 to 110 eV, and by up to 16% at a few eV.", "formulas": "ZBL, Kr–C and Molière aren't calculations of this pair. They're the general screened Coulomb formulas that simulators of sputtering and implantation use, with the last two on Firsov's screening length, as in SDTrimSP's manual (Mutzke et al., report IPP 2019-02).", "numerical_checks": "A sample of 89 pairs was searched again, about twice as widely. Atoms with open d shells are the hardest to search, and there is one such atom in 39 of those pairs, and two in 14. Of the sample's 1845 distances, the second search was over 0.05 eV lower at 5 (at worst by 0.08 eV, for Mg–La at 2.2 Å, or 4% of its energy of 2.11 eV), and the first at 4 (at worst by 0.12 eV, for Br–Zr at 2 Å, or 7.1% of its energy of -1.67 eV). At 24 test geometries of 12 pairs, a much finer grid, exact integrals on the same density, and dropping fewer nearly dependent functions each moved r²SCAN's repulsion by at most 0.004 eV, and at most 0.7%.", "lab_check": "This sort of pair hasn't been checked against measurements, which we have only for pairs of noble gases. Pairs of noble gases missed our check against 26 curves of 14 pairs, which were fitted to the scattering of fast beams between 1954 and 1974, and mostly come from one review (Leonas, Sov. Phys. Usp. 15, 266 (1973)). At the middles of those curves, from 0.4 to 78 eV, r²SCAN's closest approach is off by a mean 5.4% (the mark was 5%, the signed mean is +3.7% and the worst 13%), CCSD(T)'s by 5.4% and the ZBL formula's by 9.7%. In its changes between pairs, of a mean 0.61 Å, r²SCAN is off by 21% (the mark was a third), with the right sign in 219 of the 222 over 0.1 Å.", "doubts": ["All the methods lack spin–orbit coupling, which is strong in Re. In rough tests of six pairs with W, Pt, Pb or Bi (smeared r²SCAN without spin, in the double-zeta basis), it raised the repulsion by 8 to 48% at 2 to 5 eV, and moved it by up to 5% near 35 eV, and by at most 0.6% over 200 eV. So the last few eV are probably too low, and the free atom's spin needn't be the real one's.", "Some of these results are doubtful; see the notes after them."], "free_atoms_in_r²SCAN": {"Ni": {"spin": 2, "highest_filled_level_eV": -5.01}, "Re": {"spin": 5, "highest_filled_level_eV": -4.91}}, "energies_eV": [{"distance_Å": 0.35, "r²SCAN": 7471.0, "LDA": 7453.6, "PBE0": 7466.8, "ωB97M-V": 7470.9, "Hartree–Fock": 7476.0, "MP2": 7472.3, "CCSD(T)": 7472.6, "ZBL": 8241.5, "Kr–C": 7556.9, "Molière": 8513.9}, {"distance_Å": 0.4, "r²SCAN": 5033.0, "LDA": 5019.8, "PBE0": 5029.8, "ωB97M-V": 5033.1, "Hartree–Fock": 5035.0, "ZBL": 5694.3, "Kr–C": 5183.3, "Molière": 6106.3}, {"distance_Å": 0.45, "r²SCAN": 3510.8, "LDA": 3500.1, "PBE0": 3508.6, "ωB97M-V": 3511.5, "Hartree–Fock": 3513.6, "ZBL": 4045.0, "Kr–C": 3650.2, "Molière": 4474.0}, {"distance_Å": 0.5, "r²SCAN": 2516.0, "LDA": 2507.1, "PBE0": 2514.5, "ωB97M-V": 2517.3, "Hartree–Fock": 2519.3, "ZBL": 2938.9, "Kr–C": 2627.3, "Molière": 3329.9}, {"distance_Å": 0.6, "r²SCAN": 1342.8, "LDA": 1336.4, "PBE0": 1342.4, "ωB97M-V": 1344.8, "Hartree–Fock": 1348.2, "ZBL": 1634.8, "Kr–C": 1434.1, "Molière": 1906.9}, {"distance_Å": 0.7, "r²SCAN": 724.6, "LDA": 720.1, "PBE0": 724.6, "ωB97M-V": 726.3, "Hartree–Fock": 728.4, "ZBL": 958.6, "Kr–C": 825.5, "Molière": 1126.3}, {"distance_Å": 0.8, "r²SCAN": 404.4, "LDA": 401.1, "PBE0": 404.6, "ωB97M-V": 406.0, "Hartree–Fock": 408.3, "ZBL": 584.5, "Kr–C": 493.8, "Molière": 679.7}, {"distance_Å": 0.9, "r²SCAN": 234.0, "LDA": 231.1, "PBE0": 234.4, "ωB97M-V": 235.5, "Hartree–Fock": 238.6, "MP2": 236.9, "CCSD(T)": 237.1, "ZBL": 367.5, "Kr–C": 303.8, "Molière": 416.8}, {"distance_Å": 1.0, "r²SCAN": 138.4, "LDA": 135.6, "PBE0": 138.9, "ωB97M-V": 139.8, "Hartree–Fock": 143.9, "MP2": 140.4, "CCSD(T)": 141.1, "ZBL": 237.2, "Kr–C": 190.8, "Molière": 258.8}, {"distance_Å": 1.1, "r²SCAN": 82.36, "LDA": 79.72, "PBE0": 83.04, "ωB97M-V": 83.85, "Hartree–Fock": 89.03, "MP2": 83.48, "CCSD(T)": 84.76, "ZBL": 156.5, "Kr–C": 121.7, "Molière": 162.3}, {"distance_Å": 1.2, "r²SCAN": 48.95, "LDA": 46.35, "PBE0": 49.78, "ωB97M-V": 50.53, "Hartree–Fock": 56.65, "MP2": 49.27, "CCSD(T)": 51.12, "ZBL": 105.3, "Kr–C": 78.6, "Molière": 102.7}, {"distance_Å": 1.3, "r²SCAN": 28.9, "LDA": 26.34, "PBE0": 29.84, "ωB97M-V": 30.57, "Hartree–Fock": 37.46, "MP2": 28.6, "CCSD(T)": 30.89, "ZBL": 72.21, "Kr–C": 51.22, "Molière": 65.39}, {"distance_Å": 1.4, "r²SCAN": 16.64, "LDA": 14.31, "PBE0": 17.81, "ωB97M-V": 18.55, "Hartree–Fock": 25.67, "MP2": 16.22, "CCSD(T)": 18.64, "ZBL": 50.32, "Kr–C": 33.63, "Molière": 41.89}, {"distance_Å": 1.5, "r²SCAN": 8.913, "LDA": 6.752, "PBE0": 10.14, "ωB97M-V": 10.95, "Hartree–Fock": 18.12, "MP2": 8.767, "CCSD(T)": 10.89, "ZBL": 35.61, "Kr–C": 22.22, "Molière": 26.98}, {"distance_Å": 1.6, "r²SCAN": 4.123, "LDA": 2.072, "PBE0": 5.357, "ωB97M-V": 6.188, "Hartree–Fock": 13.31, "MP2": 4.064, "CCSD(T)": 6.072, "ZBL": 25.54, "Kr–C": 14.75, "Molière": 17.45}, {"distance_Å": 1.8, "r²SCAN": -0.601, "LDA": -2.464, "PBE0": 0.548, "ωB97M-V": 1.348, "Hartree–Fock": 6.862, "MP2": 0.473, "CCSD(T)": 1.189, "ZBL": 13.62, "Kr–C": 6.583, "Molière": 7.385}, {"distance_Å": 2.0, "r²SCAN": -2.113, "LDA": -3.822, "PBE0": -1.069, "ωB97M-V": -0.317, "Hartree–Fock": 3.788, "MP2": -0.552, "CCSD(T)": -0.55, "ZBL": 7.552, "Kr–C": 2.977, "Molière": 3.164}], "closest_approach": {"about": "The turning point of a head-on collision with that energy in the centre-of-mass frame, by interpolating each method's energies.", "values": [{"energy_eV": 1, "distance_Å": {"r²SCAN": 1.705, "LDA": 1.632, "PBE0": 1.768, "ωB97M-V": 1.826, "MP2": 1.749, "CCSD(T)": 1.814, "ZBL": 2.76, "Kr–C": 2.279, "Molière": 2.276}, "formulas'_errors_in_%_of_r²SCAN's_distance": {"ZBL": 61.9, "Kr–C": 33.7, "Molière": 33.5}, "of_the_methods_but_Hartree–Fock": {"spread_in_%_of_r²SCAN's_distance": 11.3, "against_ZBL": "all stop the atoms closer together"}}, {"energy_eV": 3, "distance_Å": {"r²SCAN": 1.632, "LDA": 1.575, "PBE0": 1.673, "ωB97M-V": 1.708, "MP2": 1.637, "CCSD(T)": 1.702, "ZBL": 2.335, "Kr–C": 1.998, "Molière": 2.013}, "formulas'_errors_in_%_of_r²SCAN's_distance": {"ZBL": 43.0, "Kr–C": 22.4, "Molière": 23.3}, "of_the_methods_but_Hartree–Fock": {"spread_in_%_of_r²SCAN's_distance": 8.2, "against_ZBL": "all stop the atoms closer together"}}, {"energy_eV": 10, "distance_Å": {"r²SCAN": 1.483, "LDA": 1.451, "PBE0": 1.502, "ωB97M-V": 1.517, "Hartree–Fock": 1.686, "MP2": 1.48, "CCSD(T)": 1.515, "ZBL": 1.903, "Kr–C": 1.696, "Molière": 1.729}, "formulas'_errors_in_%_of_r²SCAN's_distance": {"ZBL": 28.4, "Kr–C": 14.4, "Molière": 16.6}, "of_the_methods_but_Hartree–Fock": {"spread_in_%_of_r²SCAN's_distance": 4.4, "against_ZBL": "all stop the atoms closer together"}}, {"energy_eV": 30, "distance_Å": {"r²SCAN": 1.293, "LDA": 1.277, "PBE0": 1.299, "ωB97M-V": 1.304, "Hartree–Fock": 1.358, "MP2": 1.291, "CCSD(T)": 1.306, "ZBL": 1.551, "Kr–C": 1.427, "Molière": 1.476}, "formulas'_errors_in_%_of_r²SCAN's_distance": {"ZBL": 20.0, "Kr–C": 10.4, "Molière": 14.1}, "of_the_methods_but_Hartree–Fock": {"spread_in_%_of_r²SCAN's_distance": 2.2, "against_ZBL": "all stop the atoms closer together"}}, {"energy_eV": 100, "distance_Å": {"r²SCAN": 1.063, "LDA": 1.057, "PBE0": 1.064, "ωB97M-V": 1.065, "Hartree–Fock": 1.075, "MP2": 1.065, "CCSD(T)": 1.067, "ZBL": 1.213, "Kr–C": 1.145, "Molière": 1.206}, "formulas'_errors_in_%_of_r²SCAN's_distance": {"ZBL": 14.2, "Kr–C": 7.7, "Molière": 13.5}, "of_the_methods_but_Hartree–Fock": {"spread_in_%_of_r²SCAN's_distance": 0.9, "against_ZBL": "all stop the atoms closer together"}}, {"energy_eV": 300, "distance_Å": {"r²SCAN": 0.854, "LDA": 0.852, "PBE0": 0.854, "ωB97M-V": 0.855, "Hartree–Fock": 0.857, "ZBL": 0.946, "Kr–C": 0.903, "Molière": 0.969}, "formulas'_errors_in_%_of_r²SCAN's_distance": {"ZBL": 10.7, "Kr–C": 5.7, "Molière": 13.4}, "of_the_methods_but_Hartree–Fock": {"spread_in_%_of_r²SCAN's_distance": 0.3, "against_ZBL": "all stop the atoms closer together"}}, {"energy_eV": 1000, "distance_Å": {"r²SCAN": 0.647, "LDA": 0.646, "PBE0": 0.647, "ωB97M-V": 0.648, "Hartree–Fock": 0.648, "ZBL": 0.692, "Kr–C": 0.664, "Molière": 0.723}, "formulas'_errors_in_%_of_r²SCAN's_distance": {"ZBL": 6.9, "Kr–C": 2.6, "Molière": 11.7}, "of_the_methods_but_Hartree–Fock": {"spread_in_%_of_r²SCAN's_distance": 0.2, "against_ZBL": "all stop the atoms closer together"}}, {"energy_eV": 3000, "distance_Å": {"r²SCAN": 0.4733, "LDA": 0.4728, "PBE0": 0.4732, "ωB97M-V": 0.4733, "Hartree–Fock": 0.4734, "ZBL": 0.4967, "Kr–C": 0.4795, "Molière": 0.518}, "formulas'_errors_in_%_of_r²SCAN's_distance": {"ZBL": 4.9, "Kr–C": 1.3, "Molière": 9.5}, "of_the_methods_but_Hartree–Fock": {"spread_in_%_of_r²SCAN's_distance": 0.1, "against_ZBL": "all stop the atoms closer together"}}]}, "momentum_transfer_cross_section": {"about": "The classical scattering integral of 1 − cos θ over the impact area, at that energy in the centre-of-mass frame, by our own quadrature. A calculated curve counts only where it's positive, so the pair's attraction is left out. The nuclear stopping is the energy that the moving atom loses to one at rest, integrated over the impact area, and so is that area times half its loss in a head-on collision. It's for the elements' mean masses, and leaves out electronic stopping.", "values": [{"energy_eV": 100, "area_Å²": {"r²SCAN": 4.03, "LDA": 3.99, "PBE0": 4.04, "ωB97M-V": 4.05, "MP2": 4.04, "CCSD(T)": 4.07, "ZBL": 5.35, "Kr–C": 4.71, "Molière": 5.15}, "formulas'_errors_in_%_of_r²SCAN's_area": {"ZBL": 32.7, "Kr–C": 16.7, "Molière": 27.7}, "nuclear_stopping": {"Ni on Re": {"energy_in_the_laboratory_eV": 132, "eV_Å²": {"r²SCAN": 193.0, "ZBL": 257.0}}, "Re on Ni": {"energy_in_the_laboratory_eV": 417, "eV_Å²": {"r²SCAN": 613.0, "ZBL": 814.0}}}}, {"energy_eV": 300, "area_Å²": {"r²SCAN": 2.67, "LDA": 2.66, "PBE0": 2.67, "ωB97M-V": 2.67, "ZBL": 3.32, "Kr–C": 3.01, "Molière": 3.42}, "formulas'_errors_in_%_of_r²SCAN's_area": {"ZBL": 24.4, "Kr–C": 12.9, "Molière": 28.2}, "nuclear_stopping": {"Ni on Re": {"energy_in_the_laboratory_eV": 395, "eV_Å²": {"r²SCAN": 384.0, "ZBL": 477.0}}, "Re on Ni": {"energy_in_the_laboratory_eV": 1252, "eV_Å²": {"r²SCAN": 1220.0, "ZBL": 1510.0}}}}, {"energy_eV": 1000, "area_Å²": {"r²SCAN": 1.57, "LDA": 1.57, "PBE0": 1.57, "ωB97M-V": 1.57, "ZBL": 1.84, "Kr–C": 1.69, "Molière": 1.99}, "formulas'_errors_in_%_of_r²SCAN's_area": {"ZBL": 17.0, "Kr–C": 7.8, "Molière": 26.8}, "nuclear_stopping": {"Ni on Re": {"energy_in_the_laboratory_eV": 1315, "eV_Å²": {"r²SCAN": 753.0, "ZBL": 881.0}}, "Re on Ni": {"energy_in_the_laboratory_eV": 4173, "eV_Å²": {"r²SCAN": 2390.0, "ZBL": 2790.0}}}}, {"energy_eV": 3000, "area_Å²": {"r²SCAN": 0.887, "LDA": 0.886, "PBE0": 0.887, "ωB97M-V": 0.888, "ZBL": 0.986, "Kr–C": 0.915, "Molière": 1.08}, "formulas'_errors_in_%_of_r²SCAN's_area": {"ZBL": 11.1, "Kr–C": 3.2, "Molière": 22.1}, "nuclear_stopping": {"Ni on Re": {"energy_in_the_laboratory_eV": 3946, "eV_Å²": {"r²SCAN": 1280.0, "ZBL": 1420.0}}, "Re on Ni": {"energy_in_the_laboratory_eV": 12518, "eV_Å²": {"r²SCAN": 4050.0, "ZBL": 4500.0}}}}]}, "electronic_states": {"about": "In r²SCAN. The screening is the energy as a share of the bare nuclei's repulsion. The spin is the excess of electrons with one spin over those with the other, or 2S. Where S² is well over S(S + 1), the determinant mixes several spin states, and its spin needn't be the true ground state's. Other methods' spins are given where their lowest configuration's differs. A dipole is positive if the second atom's end is. The next configuration's energy is over the lowest's, and is given only where one that was run lies within 1 eV. It has to differ in its numbers of σ, π, δ or φ electrons, or of doubly filled orbitals.", "values": [{"distance_Å": 0.35, "screening": 0.0865, "electrons": "36 σ, 43 π, 20 δ, 4 φ", "spin": 1, "S²": 0.76, "highest_filled_level_eV": -5.5, "dipole_D": -2.81, "spin_in_other_methods": {"Hartree–Fock": 3}, "next_configuration_eV": 0.83, "starts_tried": 11}, {"distance_Å": 0.4, "screening": 0.0666, "electrons": "36 σ, 43 π, 20 δ, 4 φ", "spin": 1, "S²": 0.75, "highest_filled_level_eV": -4.98, "dipole_D": 0.38, "spin_in_other_methods": {"Hartree–Fock": 3}, "next_configuration_eV": 0.49, "starts_tried": 10}, {"distance_Å": 0.45, "screening": 0.0522, "electrons": "36 σ, 43 π, 20 δ, 4 φ", "spin": 1, "S²": 0.76, "highest_filled_level_eV": -4.51, "dipole_D": 1.11, "next_configuration_eV": 0.11, "starts_tried": 13}, {"distance_Å": 0.5, "screening": 0.0416, "electrons": "37 σ, 42 π, 20 δ, 4 φ", "spin": 3, "S²": 3.76, "highest_filled_level_eV": -4.86, "dipole_D": 1.63, "next_configuration_eV": 0.49, "starts_tried": 15}, {"distance_Å": 0.6, "screening": 0.0266, "electrons": "37 σ, 42 π, 20 δ, 4 φ", "spin": 3, "S²": 3.76, "highest_filled_level_eV": -4.51, "dipole_D": 4.79, "starts_tried": 17}, {"distance_Å": 0.7, "screening": 0.0168, "electrons": "38 σ, 42 π, 19 δ, 4 φ", "spin": 3, "S²": 3.81, "highest_filled_level_eV": -5.1, "dipole_D": 1.85, "next_configuration_eV": 0.65, "starts_tried": 28}, {"distance_Å": 0.8, "screening": 0.0107, "electrons": "38 σ, 42 π, 19 δ, 4 φ", "spin": 3, "S²": 3.8, "highest_filled_level_eV": -4.77, "dipole_D": 1.84, "next_configuration_eV": 0.85, "starts_tried": 27}, {"distance_Å": 0.9, "screening": 0.00696, "electrons": "38 σ, 42 π, 19 δ, 4 φ", "spin": 3, "S²": 3.83, "highest_filled_level_eV": -4.75, "dipole_D": 1.76, "next_configuration_eV": 0.76, "starts_tried": 27}, {"distance_Å": 1.0, "screening": 0.00458, "electrons": "38 σ, 42 π, 19 δ, 4 φ", "spin": 3, "S²": 3.88, "highest_filled_level_eV": -4.65, "dipole_D": 1.64, "next_configuration_eV": 0.59, "starts_tried": 27}, {"distance_Å": 1.1, "screening": 0.003, "electrons": "38 σ, 42 π, 19 δ, 4 φ", "spin": 3, "S²": 3.9, "highest_filled_level_eV": -4.5, "dipole_D": 1.57, "spin_in_other_methods": {"LDA": 1}, "next_configuration_eV": 0.41, "starts_tried": 27}, {"distance_Å": 1.2, "screening": 0.00194, "electrons": "38 σ, 42 π, 19 δ, 4 φ", "spin": 3, "S²": 3.88, "highest_filled_level_eV": -4.31, "dipole_D": 1.49, "next_configuration_eV": 0.32, "starts_tried": 50}, {"distance_Å": 1.3, "screening": 0.00124, "electrons": "38 σ, 42 π, 19 δ, 4 φ", "spin": 3, "S²": 3.84, "highest_filled_level_eV": -4.12, "dipole_D": 1.32, "next_configuration_eV": 0.21, "starts_tried": 44}, {"distance_Å": 1.4, "screening": 0.000771, "electrons": "39 σ, 42 π, 18 δ, 4 φ", "spin": 5, "S²": 8.78, "highest_filled_level_eV": -4.51, "dipole_D": 1.46, "spin_in_other_methods": {"LDA": 3, "PBE0": 3, "ωB97M-V": 3, "MP2": 3}, "next_configuration_eV": 0.17, "starts_tried": 40}, {"distance_Å": 1.5, "screening": 0.000442, "electrons": "39 σ, 42 π, 18 δ, 4 φ", "spin": 5, "S²": 8.78, "highest_filled_level_eV": -4.49, "dipole_D": 1.24, "spin_in_other_methods": {"MP2": 3}, "next_configuration_eV": 0.47, "starts_tried": 34}, {"distance_Å": 1.6, "screening": 0.000218, "electrons": "39 σ, 42 π, 18 δ, 4 φ", "spin": 5, "S²": 8.78, "highest_filled_level_eV": -4.5, "dipole_D": 0.98, "spin_in_other_methods": {"MP2": 3}, "next_configuration_eV": 0.64, "starts_tried": 33}, {"distance_Å": 1.8, "screening": -3.58e-05, "electrons": "39 σ, 42 π, 18 δ, 4 φ", "spin": 5, "S²": 8.79, "highest_filled_level_eV": -4.54, "dipole_D": 0.49, "spin_in_other_methods": {"Hartree–Fock": 7}, "next_configuration_eV": 0.79, "starts_tried": 34}, {"distance_Å": 2.0, "screening": -0.00014, "electrons": "39 σ, 42 π, 18 δ, 4 φ", "spin": 5, "S²": 8.81, "highest_filled_level_eV": -4.46, "dipole_D": 0.16, "spin_in_other_methods": {"Hartree–Fock": 7, "MP2": 3}, "starts_tried": 37}]}, "convergence_with_the_basis": [{"distance_Å": 0.5, "r²SCAN_eV": {"double_zeta": 2553.4, "triple_zeta": 2516.0, "quadruple_zeta": 2511.9}, "triple_over_quadruple_in_%": 0.2}, {"distance_Å": 0.9, "r²SCAN_eV": {"double_zeta": 238.5, "triple_zeta": 234.0, "quadruple_zeta": 233.2}, "triple_over_quadruple_in_%": 0.4}, {"distance_Å": 1.3, "r²SCAN_eV": {"double_zeta": 29.61, "triple_zeta": 28.9, "quadruple_zeta": 28.62}, "triple_over_quadruple_in_%": 1.0}, {"distance_Å": 1.6, "r²SCAN_eV": {"double_zeta": 4.354, "triple_zeta": 4.123, "quadruple_zeta": 4.086}, "triple_over_quadruple_in_%": 0.9}], "against_VASP": {"about": "How close VASP's PAW files can come. These are other runs than those above: r²SCAN without spin and with Fermi smearing of 0.3 eV, for the pair and its atoms, so that both codes treat spin and occupations alike. The values are free energies. VASP had its PBE-made files, a cubic box of 11 Å and the stated cutoff. Its error is against PySCF with all electrons, and includes those of its frozen cores, its overlapping spheres, its cutoff and its box, and that of PySCF's basis. The box's reached 3.5% in tests with Cs, at 3 eV. VASP's error is given as a percentage only where the all-electron repulsion is over 3 eV. A null is a run that didn't converge or finish, as VASP's may not where its spheres overlap far.", "values": [{"distance_Å": 1.0, "all_electrons_eV": 135.1, "VASP_eV": {"Ni and Re at 400 eV": 66.05, "Ni_pv and Re_pv at 400 eV": 194.3, "Ni_sv_GW and Re_sv_GW at 900 eV": 165.5}, "error_in_%": {"Ni and Re at 400 eV": -51.1, "Ni_pv and Re_pv at 400 eV": 43.8, "Ni_sv_GW and Re_sv_GW at 900 eV": 22.5}}, {"distance_Å": 1.1, "all_electrons_eV": 78.97, "VASP_eV": {"Ni and Re at 400 eV": 39.91, "Ni_pv and Re_pv at 400 eV": 115.1, "Ni_sv_GW and Re_sv_GW at 900 eV": 92.78}, "error_in_%": {"Ni and Re at 400 eV": -49.5, "Ni_pv and Re_pv at 400 eV": 45.8, "Ni_sv_GW and Re_sv_GW at 900 eV": 17.5}}, {"distance_Å": 1.2, "all_electrons_eV": 45.46, "VASP_eV": {"Ni and Re at 400 eV": 23.79, "Ni_pv and Re_pv at 400 eV": 66.85, "Ni_sv_GW and Re_sv_GW at 900 eV": 50.99}, "error_in_%": {"Ni and Re at 400 eV": -47.7, "Ni_pv and Re_pv at 400 eV": 47.1, "Ni_sv_GW and Re_sv_GW at 900 eV": 12.2}}, {"distance_Å": 1.3, "all_electrons_eV": 25.41, "VASP_eV": {"Ni and Re at 400 eV": 14.1, "Ni_pv and Re_pv at 400 eV": 37.12, "Ni_sv_GW and Re_sv_GW at 900 eV": 27.43}, "error_in_%": {"Ni and Re at 400 eV": -44.5, "Ni_pv and Re_pv at 400 eV": 46.1, "Ni_sv_GW and Re_sv_GW at 900 eV": 7.9}}, {"distance_Å": 1.4, "all_electrons_eV": 13.39, "VASP_eV": {"Ni and Re at 400 eV": 7.972, "Ni_pv and Re_pv at 400 eV": 19.29, "Ni_sv_GW and Re_sv_GW at 900 eV": 14.14}, "error_in_%": {"Ni and Re at 400 eV": -40.5, "Ni_pv and Re_pv at 400 eV": 44.0, "Ni_sv_GW and Re_sv_GW at 900 eV": 5.6}}, {"distance_Å": 1.5, "all_electrons_eV": 6.131, "VASP_eV": {"Ni and Re at 400 eV": 3.719, "Ni_pv and Re_pv at 400 eV": 8.993, "Ni_sv_GW and Re_sv_GW at 900 eV": 6.468}, "error_in_%": {"Ni and Re at 400 eV": -39.3, "Ni_pv and Re_pv at 400 eV": 46.7, "Ni_sv_GW and Re_sv_GW at 900 eV": 5.5}}, {"distance_Å": 1.6, "all_electrons_eV": 1.712, "VASP_eV": {"Ni and Re at 400 eV": 0.682, "Ni_pv and Re_pv at 400 eV": 3.126, "Ni_sv_GW and Re_sv_GW at 900 eV": 1.898}}, {"distance_Å": 1.8, "all_electrons_eV": -2.578, "VASP_eV": {"Ni and Re at 400 eV": -2.744, "Ni_pv and Re_pv at 400 eV": -2.193, "Ni_sv_GW and Re_sv_GW at 900 eV": -2.5}}, {"distance_Å": 2.0, "all_electrons_eV": -3.886, "VASP_eV": {"Ni and Re at 400 eV": -3.879, "Ni_pv and Re_pv at 400 eV": -3.769, "Ni_sv_GW and Re_sv_GW at 900 eV": -3.845}}, {"distance_Å": 2.2, "all_electrons_eV": -3.913, "VASP_eV": {"Ni and Re at 400 eV": -3.874, "Ni_pv and Re_pv at 400 eV": -3.864, "Ni_sv_GW and Re_sv_GW at 900 eV": -3.881}}, {"distance_Å": 2.4, "all_electrons_eV": -3.446, "VASP_eV": {"Ni and Re at 400 eV": -3.407, "Ni_pv and Re_pv at 400 eV": -3.413, "Ni_sv_GW and Re_sv_GW at 900 eV": -3.418}}]}, "notes_on_the_results": {"doubts": ["The free Ni atom was run several times, for different pairs, and ended in determinants within 0.001 eV of each other, which differ in how its open shell is filled. Their highest filled levels run from -5.02 to -4.99 eV, so that level is unsure by 0.6%.", "At 1, 1.8, 2 Å a coupled-cluster amplitude is over 0.25, so one determinant describes the pair poorly, and MP2 and CCSD(T) are less sure there.", "At 1.4, 1.5, 1.6 Å MP2 is over 1.5 eV and over 10% from CCSD(T), so its second order isn't enough there."]}, "run_times": ["a free atom's levels in PySCF, in r²SCAN and then Hartree–Fock, to choose its frozen core, 2 runs (1 atoms): 14 to 19 s each on 16 vCPUs (AMD EPYC).", "all-electron runs of a free atom in PySCF: a search of its configurations in r²SCAN, and then LDA, PBE0, ωB97M-V, Hartree–Fock, MP2 and CCSD(T), 2 runs (1 atoms): 80 to 161 s each on 16 vCPUs (AMD EPYC).", "all-electron runs of the pair at each distance in PySCF: a search of its configurations in r²SCAN, and then LDA, PBE0, ωB97M-V, Hartree–Fock, MP2 and CCSD(T) (2 atoms): 8,955 s on 32 vCPUs (AMD EPYC).", "a search of the pair's configurations, in all-electron Hartree–Fock in PySCF (2 atoms): 3,445 s on 32 vCPUs (AMD EPYC).", "all-electron runs of a free atom in PySCF, from each high-spin filling of its s and d orbitals: r²SCAN, LDA, PBE0, ωB97M-V, Hartree–Fock, MP2 and CCSD(T), 2 runs (1 atoms): 100 to 150 s each on 16 vCPUs (AMD EPYC).", "all-electron r²SCAN single points without spin in PySCF, of the pair and its atoms (2 atoms): 497 s on 16 vCPUs (AMD EPYC)."]}